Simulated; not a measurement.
{"reaction": "InMe2(OSiH3) → InMe2 + OSiH3", "what": "Loss of OSiH3 from dimethyl(siloxo)indium as a radical, in the gas", "ligands": {"Me": "methyl", "OSiH3": "siloxo"}, "about": "Each species is calculated as one uncharged molecule in vacuum, in its lowest form found, whatever its form in a real solid, liquid or vapour. Molecules are chosen to fill series, and some have never been made.", "series": ["Loss of OSiH3 from MMe2(OSiH3) as a radical, in the gas", "Loss of X from InMe2X as a radical, in the gas"], "method": {"program": "The DFT code, in Gaussian basis sets, with all electrons and scalar relativity (X2C).", "structures": "Shapes, conformers and spins were searched with the learned potential OrbMol-v2. The lowest few of each spin were then relaxed in PBE0-D3(BJ), which also gave the harmonic vibrations. That used x2c-TZVPPall on C and H, and the energies' basis on other atoms.", "energies": "Single points on those structures, each with a search for lower electronic states, in x2c-TZVPPall (quadruple zeta from K on) with added diffuse functions, and with no counterpoise correction. Open shells are unrestricted, and so is a singlet where that lowers it. Each species has the spin that is lowest in ωB97M-V, which is the main method. ωB97M(2) is a double hybrid.", "CCSD(T)": "On restricted Hartree–Fock orbitals, in x2c-TZVPPall, plus MP2's change on going to x2c-QZVPPall with added diffuse functions. Hf to Hg instead have cc-pwCVTZ-PP and cc-pwCVQZ-PP, with core potentials. The valence is correlated, with any shells just under it, and the rest is frozen. It isn't extrapolated to a complete basis.", "thermal_terms": "An ideal gas at 1 bar, of rigid rotors with PBE0-D3(BJ)'s unscaled harmonic vibrations. The entropy of modes under about 100 cm⁻¹ is damped by Grimme's formula. Only one conformer counts, so entropies and free energies of floppy molecules are rough. All the methods share these terms, and the spin–orbit shift.", "charges_and_bond_orders": "Intrinsic charges and spin populations come from the DFT code's own form of intrinsic atomic orbitals, and bond orders are Wiberg–Mayer indices in similar orbitals.", "spin_orbit_coupling": "Its shift is that of self-consistent two-component PBE0, in a triple-zeta basis with spin–orbit core potentials on heavy atoms. A light degenerate radical has its first-order lowering instead, and a free F, Cl or Br atom has its hydride's shift plus that lowering (an atom's from the DFT code's built-in PBE atom)."}, "check_against_measurements": "This reaction counts as unchecked, as the check had too few cases like it. On 36 measured main-group bond enthalpies (nearly all to H, halogens or alkyls, and none of them to Ga or In), ωB97M-V is off by a mean of 10 kJ/mol (3.1%), and passes the marks that were set beforehand.", "check_of_the_search": "Of 139 random reactions that were searched again, with 2.5 times the effort and other random starts, 0 of 263 species and 2 of 32 saddles came out over 4 kJ/mol lower. The largest fall in a barrier was 41 kJ/mol (13%). The reaction enthalpies moved by a mean of 0.1 kJ/mol (0.04%). That leaves out 1 whose repeat hadn't ended.", "products_less_reactants": {"enthalpy_at_298_K_kJ_per_mol": {"ωB97M-V": 417.2, "PBE0-D3(BJ)": 400.1, "r²SCAN-D4": 397.5, "ωB97M(2)": 425.4, "CCSD(T)": 426.6}, "agreement": "The 5 values agree on its sign. They span 29 kJ/mol, or 7% of ωB97M-V's.", "its_parts_kJ_per_mol": {"ωB97M-V electronic energy": 430.2, "spin–orbit shift": -1.0, "PBE0-D3(BJ) zero-point energy": -12.8, "heating to 298 K": 0.9}, "PBE0-D3(BJ)_entropy_at_298_K_J_per_mol_K": 155, "ωB97M-V_Gibbs_energy_at_1_bar_kJ_per_mol": {"298 K": 371, "500 K": 337, "700 K": 302}, "D3(BJ)_dispersion's_part_of_PBE0's_value_kJ_per_mol": 6.8}, "the_broken_bond_in_PBE0-D3(BJ)": {"ligand": "OSiH3", "distances_Å": {"In–O": 2.017}, "bond_order": 0.69, "relaxed_force_constant_N_per_m": 246, "ligand's_intrinsic_charge_e": -0.56, "ligand's_Bader_charge_e": -0.73, "electronic_energy_to_part_the_unrelaxed_fragments_kJ_per_mol": 437, "their_relaxation_afterwards_kJ_per_mol": {"the rest": -17, "the ligand": -8}}, "ceilings_on_the_rate": {"method": "A rough ceiling, as no path was searched: the equilibrium constant, times the rate at which the two products would rejoin if every collision of hard spheres 5 Å across did so, and at most kT/h. A barrier to rejoining, a change of spin or the need to line up makes the real rate lower, perhaps by powers of ten. It's the forward rate alone, in the high-pressure limit, so a small molecule at a reactor's pressure can be far slower, and a surface far faster. The rates aren't checked against measurements, and an error of 10 kJ/mol changes one 8-fold at 300 °C. The methods share their entropies, whose error can be tenfold too, and isn't in the spread.", "200 °C": {"log10_of_the_rate_per_s": {"ωB97M-V": -27.9, "PBE0-D3(BJ)": -26.0, "r²SCAN-D4": -25.7, "ωB97M(2)": -28.8, "CCSD(T)": -28.9}, "spread_across_methods_in_powers_of_ten": 3.2, "in_ωB97M-V": {"set_by": "the products' parting", "ΔH_kJ_per_mol": 416, "log10_of_the_prefactor_of_exp(−ΔH/RT)_per_s": 18.1}}, "300 °C": {"log10_of_the_rate_per_s": {"ωB97M-V": -19.8, "PBE0-D3(BJ)": -18.2, "r²SCAN-D4": -18.0, "ωB97M(2)": -20.5, "CCSD(T)": -20.6}, "spread_across_methods_in_powers_of_ten": 2.6, "in_ωB97M-V": {"set_by": "the products' parting", "ΔH_kJ_per_mol": 415, "log10_of_the_prefactor_of_exp(−ΔH/RT)_per_s": 18.1}}, "400 °C": {"log10_of_the_rate_per_s": {"ωB97M-V": -14.1, "PBE0-D3(BJ)": -12.7, "r²SCAN-D4": -12.5, "ωB97M(2)": -14.7, "CCSD(T)": -14.8}, "spread_across_methods_in_powers_of_ten": 2.3, "in_ωB97M-V": {"set_by": "the products' parting", "ΔH_kJ_per_mol": 414, "log10_of_the_prefactor_of_exp(−ΔH/RT)_per_s": 18.1}}}, "species": [{"species": "InMe2(OSiH3)", "name": "dimethyl(siloxo)indium", "formula": "C2H9InOSi", "spin": "singlet", "starts_relaxed": {"by the learned potential": 24, "by DFT, until clearly higher": 3}, "in_PBE0-D3(BJ)": {"bonds_to_the_centre": [{"ligand": "Me", "count": 2, "distances_Å": {"In–C": 2.131}, "bond_order": 0.87, "relaxed_force_constant_N_per_m": 203, "ligand's_intrinsic_charge_e": -0.28}, {"ligand": "OSiH3", "count": 1, "distances_Å": {"In–O": 2.017}, "bond_order": 0.69, "relaxed_force_constant_N_per_m": 246, "ligand's_intrinsic_charge_e": -0.56}], "angles_degrees": {"C–In–C": [143], "C–In–O": [107, 110]}, "centre's_charge_e": {"intrinsic": 1.13, "Bader": 1.41}, "dipole_moment_D": 3.61, "highest_filled_level_eV": -7.54, "orbital_gap_eV": 6.49, "zero_point_energy_kJ_per_mol": 261.5, "entropy_at_298_K_J_per_mol_K": 436, "strongest_harmonic_infrared_bands_[cm⁻¹,km/mol]": [[990, 151], [1006, 520], [2147, 158], [2176, 183], [2186, 149]], "atoms_Å": "In 0.000 0.000 0.000; C -0.170 -0.940 1.905; H -0.984 -1.665 1.864; H 0.748 -1.441 2.205; H -0.428 -0.181 2.645; C 1.358 0.320 -1.618; H 1.490 1.393 -1.759; H 0.923 -0.089 -2.530; H 2.325 -0.144 -1.437; Si -2.425 1.793 -1.555; O -1.765 0.899 -0.382; H -2.897 3.107 -1.033; H -1.455 2.080 -2.658; H -3.595 1.103 -2.171"}}, {"species": "InMe2", "name": "dimethylindium", "formula": "C2H6In", "spin": "doublet", "⟨S²⟩_in_ωB97M-V": 0.754, "starts_relaxed": {"by the learned potential": 16, "by DFT, until clearly higher": 1}, "in_PBE0-D3(BJ)": {"bonds_to_the_centre": [{"ligand": "Me", "count": 2, "distances_Å": {"In–C": 2.196}, "bond_order": 0.87, "relaxed_force_constant_N_per_m": 154, "ligand's_intrinsic_charge_e": -0.31}], "angles_degrees": {"C–In–C": [118]}, "centre's_charge_e": {"intrinsic": 0.63, "Bader": 0.77}, "centre's_intrinsic_spin_population": 0.71, "dipole_moment_D": 0.25, "highest_filled_level_eV": -4.88, "orbital_gap_eV": 2.68, "zero_point_energy_kJ_per_mol": 181.3, "entropy_at_298_K_J_per_mol_K": 340, "strongest_harmonic_infrared_bands_[cm⁻¹,km/mol]": [[467, 48], [718, 47], [3043, 39], [3134, 24], [3164, 14]], "atoms_Å": "In 0.000 0.000 0.000; C 1.225 0.946 -1.559; H 1.843 1.720 -1.097; H 1.878 0.186 -1.992; H 0.613 1.384 -2.345; C 0.968 -0.555 1.892; H 0.259 -0.539 2.718; H 1.372 -1.564 1.794; H 1.788 0.138 2.093"}}, {"species": "OSiH3", "name": "siloxyl radical", "formula": "H3OSi", "smiles": "[O][SiH3]", "spin": "doublet", "⟨S²⟩_in_ωB97M-V": 0.754}], "run_times": ["search over shapes, conformers and spins, with the learned potential OrbMol-v2, 3 runs (5 to 14 atoms): 13 to 80 s each on 4 vCPUs (AMD EPYC).", "PBE0-D3(BJ) relaxations and vibrations, in the DFT code (14 atoms): 235 s on 8 vCPUs (AMD EPYC).", "single points in four functionals, with PBE0's charges and bond orders, in the DFT code (14 atoms): 91 s on 8 vCPUs (AMD EPYC).", "PBE0-D3(BJ) relaxations and vibrations, in the DFT code, 2 runs (5 to 9 atoms): 57 to 76 s each on 4 vCPUs (AMD EPYC).", "single points in four functionals, with PBE0's charges and bond orders, in the DFT code, 2 runs (5 to 9 atoms): 24 to 70 s each on 4 vCPUs (AMD EPYC).", "PBE0 single points without and with spin–orbit coupling, in the DFT code, 3 runs (5 to 14 atoms): 15 to 22 s each on 4 vCPUs (AMD EPYC).", "CCSD(T) in a triple-zeta basis, and MP2 in a quadruple-zeta one, in the DFT code (14 atoms): 72 s on 16 vCPUs (Intel Xeon).", "CCSD(T) in a triple-zeta basis, and MP2 in a quadruple-zeta one, in the DFT code (9 atoms): 49 s on 8 vCPUs (AMD EPYC).", "CCSD(T) in a triple-zeta basis, and MP2 in a quadruple-zeta one, in the DFT code (5 atoms): 19 s on 4 vCPUs (AMD EPYC).", "PBE0-D3(BJ) single points of the two unrelaxed fragments, in the DFT code (9 atoms): 17 s on 4 vCPUs (AMD EPYC)."]}